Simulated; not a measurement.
{"formula": "La5Si3O13", "space_group": "P6_3/m", "property": "orbital make-up of the electronic states", "method": {"name": "r²SCAN, with Löwdin's projections of the states", "program": "our DFT code", "known_error": "In our tests on 61 crystals, our DFT code and VASP agreed within 0.05 eV on a centre and 1 point on a share nine times in ten, but another choice of orbitals often changes a share by 10 to 60% of itself, and typically moves a centre by 0.1 eV, or by 0.3 for an early metal's d and 0.7 for a metal's p."}, "notes": ["Our DFT code projects the states on free atoms' orbitals, made orthogonal by Löwdin's method, and our own script averages over energy, so counts and shares are approximate.", "A shell's centre is the mean energy of the middle 80% of its filled states, over all its element's atoms, and its marks are the means around their 10% and 90% points. Its count includes its share of the bonds, so a formally empty shell has one too.", "What a shell has below the lowest energy that is counted, as in the 2s bands of N, O and F, is left out, so its count can be short.", "Energies are from the valence-band top, and states are counted down to −12 eV. A shell may have gaps between its marks, so its centre is a mean and needn't be a level. Weight in a distant band can pull a mark far out, and the centre too.", "The shares of the highest filled and the lowest empty state are means over any states that are degenerate with them. Those within 0.3 eV can differ, since a flatter band nearby can outweigh that state.", "The rest of the states lies in shells that aren't named, such as most elements' outer s, or in no orbital, as between the atoms. Most metals' empty p shells aren't projected on, so their neighbours' counts and shares take in part of that weight.", "The d shell of La is wide enough to take in part of the neighbours' states, so its weight in the filled states can be too high.", "The f shell of La is empty in the free atom, so its count is mixed in from other states, and its weight in the filled states depends much on the projection.", "r²SCAN puts the empty f levels of La too low, so their share of the lowest empty states can be too high.", "The remaining notes are on the crystal's structure and ground state.", "r²SCAN can choose the wrong magnetic order, or give one to a crystal that really has none."], "caution": "The crystal's structure or ground state is in some doubt; see the notes after the results.", "structure": {"cell": {"a": 9.787, "c": 7.215}, "sites": [["La", "4f", "1/3", "2/3", 0.0085], ["La", "6h", 0.0118, 0.2435, 0.25], ["Si", "6h", 0.4, 0.3676, 0.25], ["O", "2a", 0, 0, 0.25], ["O", "6h", 0.1585, 0.6822, 0.25], ["O", "6h", 0.5298, 0.122, 0.25], ["O", "12i", 0.093, 0.344, 0.5693]], "relaxed_in": "r²SCAN", "starting_structure": "a calculated one from the Materials Project"}, "values": {"filled_shells": {"La 5d": {"electrons_per_atom": 1.1, "centre_eV": -7.36, "lower_mark_eV": -9.6, "upper_mark_eV": -3.2}, "La 4f": {"electrons_per_atom": 0.2, "centre_eV": -5.01, "lower_mark_eV": -8.6, "upper_mark_eV": -0.1}, "Si 3p": {"electrons_per_atom": 0.9, "centre_eV": -8.94, "lower_mark_eV": -9.5, "upper_mark_eV": -7.7}, "O 2p": {"electrons_per_atom": 4.9, "centre_eV": -7.24, "lower_mark_eV": -9.6, "upper_mark_eV": -5.8}}, "shares_within_0.3_eV_of_the_valence_band_top_percent": {"La 5d": 52, "La 4f": 34, "O 2p": 4, "Si 3p": 2, "the rest": 7}, "shares_within_0.3_eV_of_the_conduction_band_bottom_percent": {"La 4f": 59, "La 5d": 32, "O 2p": 3, "Si 3p": 1, "the rest": 6}, "shares_of_the_highest_filled_state_percent": {"La 4f": 52, "La 5d": 38, "O 2p": 3, "Si 3p": 2, "the rest": 5}, "shares_of_the_lowest_empty_state_percent": {"La 4f": 44, "La 5d": 15, "O 2p": 2, "Si 3p": 1, "the rest": 38}}, "ground_state": {"method": "r²SCAN", "program": "our DFT code", "energy_above_hull_meV_per_atom": 49, "magnetic_order": "antiferromagnetic"}, "notes_on_the_results": {"notes": ["The remaining notes are on the crystal's structure and ground state.", "In r²SCAN, a gap as narrow as this crystal's is often half the real one, or less."]}, "run_times": {"this_property": ["Our DFT code, r²SCAN single point with density of states (42 atoms, 4×4×4 k-mesh, 392-point k-mesh for the density of states, spin-polarised): 4.1 min on 16 vCPUs (AMD EPYC)."]}}